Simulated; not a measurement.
{"formula": "BaPd2Si", "space_group": "Pmmn", "property": "plasma frequency and Fermi velocity", "method": {"name": "r²SCAN", "program": "The DFT code and BoltzTraP2 26.3.1", "known_error": "In our tests on 28 metals, its plasma frequencies missed the measured ones by 13% in the median and were mostly too high, most of all in the magnets Fe and FeSn, at 1.7 and 2.6 times the measured."}, "notes": ["BoltzTraP2 interpolated the bands from 1288 irreducible k-points. The sums over the Fermi surface are at 300 K, without spin–orbit coupling. The plasma frequency is Drude's, unscreened. All electrons are taken to have one mean free path λ, which isn't calculated. Correlations that make electrons heavier are left out."], "structure": {"origin_choice": 2, "cell": {"a": 4.291, "b": 6.931, "c": 6.156}, "sites": [["Ba", "2a", 0.25, 0.25, 0.1302], ["Pd", "4e", 0.25, 0.0569, 0.6186], ["Si", "2b", 0.25, 0.75, 0.4032]], "relaxed_in": "r²SCAN", "starting_structure": "a calculated one from the Alexandria database"}, "values": {"plasma_frequency_eV": 3.96, "rms_fermi_velocity_1e5_m_per_s": 6.27, "resistivity_times_mean_free_path_1e-16_ohm_m2": 21.4, "lowest_plasma_frequency_eV": 1.14, "highest_plasma_frequency_eV": 4.86, "resistivity_times_mean_free_path_along_best_axis_1e-16_ohm_m2": 14.5, "resistivity_times_mean_free_path_along_worst_axis_1e-16_ohm_m2": 157}, "ground_state": {"method": "r²SCAN", "program": "dft", "energy_above_hull_meV_per_atom": 8, "magnetic_order": "none"}, "notes_on_the_results": {"notes": ["The plasma frequency is 4.86 eV along b, 4.72 along a and 1.14 along c, with a root mean square of 3.96. On their own k-mesh, these sums have 0.35 states per eV and atom at the Fermi level.", "The resistivity times λ is 14.5 × 10⁻¹⁶ Ω m² along b, 15.4 along a and 157 along c, with a harmonic mean of 21.4."]}, "run_times": {"this_property": ["r²SCAN single point with band energies (8 atoms, 240 k-points, bands at 81 k-points): 19 s on 4 vCPUs (AMD EPYC).", "r²SCAN single point with band energies, 6 runs (8 atoms, 240 k-points): from 9 s (bands at 200 k-points) to 26 s (bands at 1,288 k-points) on 16 vCPUs (AMD EPYC), summing to 87 s.", "BoltzTraP2, band interpolation and Boltzmann transport, 4 runs (8 atoms, 5 bands): from 6 s (81 irreducible k-points) to 15 s (1,288 irreducible k-points) on 4 vCPUs (AMD EPYC), summing to 34 s.", "Together these used 27 vCPU-minutes."]}}